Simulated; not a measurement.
{"formula": "Rb8ZrMo6O24", "space_group": "C2/m", "property": "spin–orbit splittings at the band edges", "method": {"name": "r²SCAN with spin–orbit coupling", "program": "dft", "known_error": "In our tests on 11 semiconductors with no atom heavier than tellurium, r²SCAN's split-off energies were typically 5% under the measured ones (in Carrier and Wei, arXiv:cond-mat/0403409), while its gaps are usually too narrow, and its spin splittings have had only one test against measurement (Sakano et al., arXiv:1205.3005)."}, "notes": ["The bands, and so the gap, were made self-consistent with spin–orbit coupling, with no atom moved.", "The crystal has an inversion, which with time reversal keeps every level twofold, so no band's spins are split.", "Coordinates of k are in the reciprocal axes of the conventional cell.", "The remaining notes are on the crystal's structure and ground state.", "In a wide-gap oxide of Ti, V, Nb, Ta, Mo or W, the gap in r²SCAN is typically 0 to 15% below the measured edge of absorption, by our tests."], "structure": {"cell": {"a": 9.975, "b": 18.898, "c": 7.962, "beta": 107.74}, "sites": [["Rb", "4g", 0, 0.3379, 0], ["Rb", "4i", 0.21, 0, 0.1547], ["Rb", "8j", 0.1899, 0.3258, 0.6052], ["Zr", "2c", 0, 0, 0.5], ["Mo", "4i", 0.3906, 0, 0.7098], ["Mo", "8j", 0.1005, 0.157, 0.7939], ["O", "4i", 0.219, 0, 0.535], ["O", "4i", 0.352, 0, 0.9086], ["O", "8j", 0.0087, 0.2311, 0.2685], ["O", "8j", 0.0089, 0.4254, 0.3044], ["O", "8j", 0.0075, 0.076, 0.6939], ["O", "8j", 0.1686, 0.1483, 0.0239], ["O", "8j", 0.2402, 0.1709, 0.7103]], "relaxed_in": "r²SCAN", "starting_structure": "a calculated one from the Materials Project"}, "values": {"r²SCAN_gap_without_the_coupling_eV": 4.39, "r²SCAN_gap_with_the_coupling_eV": 4.38, "valence_top_at": "near k = (0.33, 1, −0.33)", "conduction_bottom_at": "zone-boundary point k = (0.5, 0.5, 0)", "valence_spin_splitting_meV": 0, "valence_spin_splitting_coefficient_α_eV_Å": 0, "conduction_spin_splitting_meV": 0, "conduction_spin_splitting_coefficient_α_eV_Å": 0}, "ground_state": {"method": "r²SCAN", "program": "dft", "energy_above_hull_meV_per_atom": 0, "magnetic_order": "none"}, "notes_on_the_results": {"notes": ["Without the coupling, neither edge is a threefold level that lies clear of the other bands, so no split-off energy is given."]}, "run_times": {"this_property": ["r²SCAN+SOC single point with band energies (39 atoms, 20 k-points, with a search for the band edges over many further k-points): 44 s on 16 vCPUs (AMD EPYC)."]}}